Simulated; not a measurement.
{"formula": "Li3Pd4Ga2", "space_group": "P-3m1", "property": "electric field gradients and quadrupole couplings", "method": {"name": "r²SCAN", "program": "our DFT code", "known_error": "In our tests on 74 crystals, 83 quadrupole couplings of various elements lay typically 10% from the measured ones, and within 25% four times in five, though small ones can be far off."}, "notes": ["The gradients are for atoms at rest. Vzz is the tensor's principal value of largest size. A coupling is the size of eQVzz/h, for the isotope's tabulated quadrupole moment Q (Stone, IAEA, INDC(NDS)-0833, 2021). A site's number counts its element's sites in the structure's order."], "caution": "Some of these results are doubtful; see the notes after them.", "structure": {"cell": {"a": 4.216, "c": 7.998}, "sites": [["Li", "1a", 0, 0, 0], ["Li", "2d", "1/3", "2/3", 0.4472], ["Pd", "2c", 0, 0, 0.3197], ["Pd", "2d", "1/3", "2/3", 0.1083], ["Ga", "2d", "1/3", "2/3", 0.7822]], "relaxed_in": "r²SCAN", "starting_structure": "a calculated one from the Alexandria database"}, "values": {"sites": {"Li1": {"Vzz_1e21_V_per_m2": -0.01}, "Li2": {"Vzz_1e21_V_per_m2": 0.0}, "Pd1": {"Vzz_1e21_V_per_m2": -5.79, "asymmetry": 0.0, "isotope": "105Pd", "quadrupole_coupling_size_MHz": 92.4, "highest_NQR_line_MHz": 27.7}, "Pd2": {"Vzz_1e21_V_per_m2": -0.76, "asymmetry": 0.0, "isotope": "105Pd", "quadrupole_coupling_size_MHz": 12.1, "highest_NQR_line_MHz": 3.63}, "Ga": {"Vzz_1e21_V_per_m2": 2.75, "asymmetry": 0.0, "Vzz_axis": "along c (along its bonds to Li and Pd)", "isotope": "69Ga", "quadrupole_coupling_size_MHz": 11.4, "highest_NQR_line_MHz": 5.68}}}, "ground_state": {"method": "r²SCAN", "program": "our DFT code", "energy_above_hull_meV_per_atom": 5, "magnetic_order": "none"}, "notes_on_the_results": {"notes": ["By Löwdin's projections, Ga's p orbital along the axis of Vzz holds 0.81 electrons, and the two across it 0.82 each on average. These counts move charge from anions to cations, so they compare only between sites with like neighbours, and to about 0.03 electron. In our tests an imbalance of under 0.2 electron followed the gradient poorly.", "At Li2, Vzz is under 0.005 in size, and is counted as zero.", "The gradient at Pd1 and Pd2 is what is left of large parts that cancel. In our repeats of gradients over 0.3 × 10²¹ V/m² that passed our other checks, our DFT code's and VASP's sizes differed by over a quarter at 3 of 36 sites of Pd and 12 of 55 of Pt.", "At Li1, Pd1 and Pd2, a coarser mesh of k-points may change the gradient by up to a quarter, or by 0.04 × 10²¹ V/m² where it is small.", "At Li1 the asymmetry comes out as 0.00, and 7Li's coupling and highest NQR line as 0.013 and 0.006 MHz. Only Vzz is given as a value, and it shows only that the gradient is near zero, since in a metal so small a one may be mostly the k-mesh's noise."]}, "run_times": {"this_property": ["Our DFT code, r²SCAN single point with electric field gradients, 2 runs (9 atoms): 20 s (1,800 k-points) and 21 s (3,993 k-points) on 16 vCPUs (Intel Xeon).", "Our DFT code, r²SCAN single point (9 atoms, 972 k-points): 24 s on 4 vCPUs (Intel Xeon).", "Together these used 13 vCPU-minutes."]}}